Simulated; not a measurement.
{"formula": "CsBe4(BO3)3", "space_group": "Pnma", "property": "refractive index and optical absorption", "method": {"name": "r²SCAN by independent particles, moved to HSE06's gap, without excitons, local fields, phonons or spin–orbit coupling", "program": "dft", "known_error": "In our tests on 54 crystals with direct gaps over 1.2 eV, it missed the refractive index measured below the gap by 3% on average, while Abbe numbers were about a quarter too high, and absorption near the edge was often only half the measured."}, "notes": ["The onsets share the error of HSE06's gap. In our tests on 19 crystals other than halides to which it gave over 6 eV, HSE06 missed the measured gap, mostly an edge of absorption, by 0.65 eV on average, and was usually too narrow.", "The remaining notes are on the crystal's structure and ground state.", "The gap in r²SCAN is typically 20 to 30% too narrow, by our tests."], "structure": {"cell": {"a": 8.386, "b": 13.371, "c": 6.46}, "sites": [["Cs", "4c", 0.0842, 0.25, 0.1584], ["Be", "8d", 0.0628, 0.5586, 0.4122], ["Be", "8d", 0.2257, 0.1423, 0.6434], ["B", "4c", 0.4533, 0.25, 0.8143], ["B", "8d", 0.173, 0.5312, 0.809], ["O", "4c", 0.3042, 0.25, 0.7268], ["O", "8d", 0.0289, 0.1619, 0.6418], ["O", "8d", 0.0526, 0.5336, 0.6606], ["O", "8d", 0.203, 0.6114, 0.927], ["O", "8d", 0.2402, 0.5578, 0.322]], "relaxed_in": "r²SCAN", "starting_structure": "a calculated one from the Materials Project"}, "values": {"refractive_index_at_long_wavelengths": 1.6, "electronic_permittivity": 2.56, "refractive_index_at_589_nm": 1.61, "refractive_index_at_589_nm_by_polarisation": {"along a": 1.61, "along b": 1.63, "along c": 1.59}, "birefringence_at_long_wavelengths": 0.032, "birefringence_at_589_nm": 0.034, "abbe_number": 83, "onset_of_direct_absorption_at_1_per_μm_eV": 7.71, "onset_above_band_gap_eV": 0.49, "onset_of_direct_absorption_at_10_per_μm_eV": 8.69, "direct_absorption_at_589_nm_per_μm": 0, "efficiency_of_an_ideal_solar_cell_0.5_μm_thick_by_direct_absorption_percent": 0.0}, "ground_state": {"method": "r²SCAN", "program": "dft", "energy_above_hull_meV_per_atom": 0, "magnetic_order": "none"}, "notes_on_the_results": {"notes": ["Every transition is moved up by 1.16 eV, which makes the least direct gap 7.25 eV, as in HSE06. The band gap in HSE06 is 7.23 eV, and without phonons nothing is absorbed between the two.", "The transition across r²SCAN's least direct gap, at Γ, is weak: its Kane energy 2|p|²/m is 0.28 eV, as a mean over polarisations (0.00 along a, 0.69 along b and 0.16 along c). That is summed over the 3 transitions within about 0.03 eV of the lowest. The first transition at that point whose mean Kane energy is 1 eV or more lies 0.46 eV higher.", "Direct absorption that is under 1 per μm, but can still matter in a thick piece, begins at the least direct gap of 7.25 eV.", "Some polarisation reaches 1 per μm at 7.62 eV, and at 7.86 eV all of them do, a spread of 0.24 eV. By axis, it is first reached at 7.72 eV along a, 7.62 eV along b and 7.86 eV along c.", "Up to 14 eV, the mean ε₂, smoothed by 0.1 eV, has peaks of 2.5 at 11.0 eV and 2.5 at 13.6 eV."]}, "run_times": {"this_property": ["HSE06 single point with band energies (68 atoms, 8 k-points, bands at 5 k-points): 26 s on 32 vCPUs (AMD EPYC).", "r²SCAN single point with independent-particle optics (68 atoms, 36 k-points, 18-point k-mesh for the optics, 341 bands, k·p interpolation between the k-points): 61 s on 16 vCPUs (AMD EPYC).", "r²SCAN single point with independent-particle optics (68 atoms, 36 k-points, 1 k-point for the optics, 122 empty bands): 26 s on 16 vCPUs (AMD EPYC).", "Together these used 37 vCPU-minutes."]}}